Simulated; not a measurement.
{"formula": "TlErSe2", "space_group": "R-3m", "property": "Seebeck coefficient against doping and temperature", "of": {"carriers": "electrons"}, "method": {"name": "Boltzmann equation at a constant relaxation time, on HSE06's bands without spin–orbit coupling, as our own script fitted them to its levels and r²SCAN's", "program": "Our DFT code and BoltzTraP2 26.3.1", "known_error": "In our only tests with gaps over 1 eV in r²SCAN, on three oxides and TiCoSb, whose gaps reach 2.2 eV, it fell short of all 14 measured coefficients, typically by a third. Those tests were with spin–orbit coupling."}, "notes": ["BoltzTraP2 interpolated the bands from 290 k-points that symmetry leaves distinct, and misses further points near the edges by about 1 meV.", "Each mass is that of one parabolic band with as many electrons and the same conductivity or Seebeck coefficient.", "The values without an axis are for grains of all orientations side by side.", "While one sign of carrier conducts, the coefficient depends on how the relaxation time changes with energy, and not on its length. The second set of values has scattering in proportion to the density of states, which in doped crystals missed measurements by more, nearly always falling short, and sometimes had the wrong sign.", "Doping only moves the Fermi level in the static crystal's bands, which is crude at 10²¹ per cm³. Phonon drag and polarons are left out, and whether the crystal can be so doped or so heated isn't calculated.", "The remaining notes are on the crystal's structure and ground state.", "Er is calculated as trivalent, with its 4f electrons held in the core, so their moment and levels are left out. Its PAW file is pslibrary's, regenerated with an added f projector that was set by agreement with VASP.", "The gap in r²SCAN+rVV10 is typically 20 to 30% too narrow, by our tests.", "With spin–orbit coupling a gap in r²SCAN+rVV10 is usually too narrow, so it needn't be nearer the real one than the gap without.", "The ground state's values with spin–orbit coupling are our DFT code's without it, plus the changes that VASP finds in r²SCAN, since our DFT code can't add it with our PAW files that hold 4f electrons in the core."], "caution": "Some of these results are doubtful; see the notes after them.", "structure": {"cell": {"a": 4.091, "c": 23.101}, "sites": [["Tl", "3a", 0, 0, 0], ["Er", "3b", 0, 0, 0.5], ["Se", "6c", 0, 0, 0.2346]], "relaxed_in": "r²SCAN+rVV10", "starting_structure": "a calculated one from the Materials Project"}, "values": {"net_doping_per_cm3": [1e+18, 1e+19, 1e+20, 1e+21], "seebeck_coefficient_microvolt_per_K": {"300 K": [-596, -398, -204, -65], "600 K": [-682, -484, -288, -122], "900 K": [-738, -540, -344, -164]}, "seebeck_coefficient_with_scattering_by_density_of_states_microvolt_per_K": {"300 K": [-568, -370, -180, -21], "600 K": [-637, -438, -242, -65], "900 K": [-679, -482, -284, -103]}, "seebeck_coefficient_by_axis_microvolt_per_K": {"a": {"300 K": [-602, -404, -211, -79], "600 K": [-699, -501, -306, -139], "900 K": [-759, -561, -364, -181]}, "c": {"300 K": [-588, -390, -195, -40], "600 K": [-656, -458, -261, -84], "900 K": [-700, -502, -304, -121]}}, "conductivity_over_relaxation_time_1e18_per_ohm_m_s": {"300 K": [0.036, 0.36, 3.6, 37], "600 K": [0.037, 0.37, 3.7, 37], "900 K": [0.036, 0.36, 3.6, 35]}, "conductivity_over_relaxation_time_by_axis_1e18_per_ohm_m_s": {"a": {"300 K": [0.029, 0.29, 3.0, 37], "600 K": [0.033, 0.33, 3.3, 38], "900 K": [0.035, 0.35, 3.6, 38]}, "c": {"300 K": [0.05, 0.49, 4.9, 39], "600 K": [0.045, 0.45, 4.4, 35], "900 K": [0.038, 0.38, 3.7, 30]}}, "undoped_seebeck_coefficient_microvolt_per_K": {"900 K": 379}, "undoped_seebeck_coefficient_with_scattering_by_density_of_states_microvolt_per_K": {"900 K": 884}, "undoped_seebeck_coefficient_by_axis_microvolt_per_K": {"a": {"900 K": 164}, "c": {"900 K": 576}}, "undoped_conductivity_over_relaxation_time_1e18_per_ohm_m_s": {"900 K": 0.00037}, "undoped_conductivity_over_relaxation_time_by_axis_1e18_per_ohm_m_s": {"a": {"900 K": 0.00027}, "c": {"900 K": 0.00058}}, "undoped_carriers_of_each_sign_per_cm3": {"900 K": 2800000000000000.0}, "fermi_level_above_the_conduction_band_bottom_eV": {"300 K": [-0.12, -0.06, 0.01, 0.17], "600 K": [-0.28, -0.16, -0.04, 0.15], "900 K": [-0.47, -0.29, -0.11, 0.12]}, "conductivity_mass_in_electron_masses": {"300 K": [0.79, 0.79, 0.78, 0.75], "600 K": [0.77, 0.77, 0.77, 0.77], "900 K": [0.78, 0.78, 0.78, 0.8]}, "seebeck_mass_in_electron_masses": {"300 K": [2.2, 2.2, 2.1, 2.2], "600 K": [2.1, 2.2, 2.1, 2.3], "900 K": [2.2, 2.2, 2.2, 2.3]}, "highest_power_factor_over_relaxation_time_1e10_W_per_m_K2_s": {"300 K": 16, "600 K": 55, "900 K": 95}, "doping_at_that_power_factor_per_cm3": {"300 K": 2e+20, "600 K": 1e+21, "900 K": 1e+21}, "seebeck_coefficient_at_that_power_factor_microvolt_per_K": {"300 K": -139, "600 K": -122, "900 K": -164}, "gap_of_these_bands_eV": 1.63}, "ground_state": {"method": "r²SCAN+rVV10", "program": "our DFT code", "energy_above_hull_meV_per_atom": 0, "magnetic_order_without_4f_moments": "none"}, "notes_on_the_results": {"notes": ["The bands are r²SCAN's, corrected by a fit to HSE06's own levels at 58 k-points. Near the edges the fit misses a point that is left out of it by about 3 meV, on average.", "The bands have a gap of 1.63 eV, against a gap of 1.43 eV in r²SCAN. The 4f electrons of Er are held in the core. That leaves out their moments, which would scatter the carriers, and their levels, which may lie in the gap and trap them.", "Within 0.3 eV of their bottom, the conduction bands have minima at the zone-boundary point k = (0, 0.5, 1) (3 valleys) and at the zone-boundary point k = (0, 0.5, 1) (3 valleys, 0.18 eV higher). Here k is in the reciprocal axes of the conventional cell. Valleys with a barrier of under 15 meV between them count as one.", "These bands leave out spin–orbit coupling, which our DFT code can't give with the PAW files that we made to hold 4f in the core. It would change the coefficient wherever it splits or moves a band's edge. In VASP's r²SCAN, the bands have a gap of 1.30 eV with it, and a gap of 1.43 eV without.", "The undoped values hang on the gap, and the coefficient above all on the assumption that electrons and holes have the same relaxation time. At 900 K they hold only for a perfect crystal, since a real one's defects can outnumber so few carriers. At 900 K the coefficient can be tens of μV/K off, since the sums count no state over 18 kT from the Fermi level. At 300 and 600 K the gap is too wide for the sums to give them.", "The highest power factor is sought among the dopings of 10¹⁷ to 10²¹ per cm³ that give the coefficient the carriers' own sign, and leave the Fermi level within 0.5 eV of the gap. At 600 and 900 K it is still rising at one of those limits.", "The remaining notes are on the crystal's structure and ground state.", "The ground state's band edges weren't searched for again with spin–orbit coupling, so its gap with that may be too wide."]}, "run_times": {"this_property": ["Our DFT code, r²SCAN single point, 2 runs (4 atoms): 5 s (392 k-points) and 8 s (100 k-points) on 4 vCPUs.", "Our DFT code, r²SCAN single point with band energies, 9 runs (4 atoms, 100 k-points): from 4 s (bands at 16 k-points) to 19 s (bands at 158 k-points) on 4 vCPUs, summing to 59 s.", "Gaussian-process model of a hybrid's correction to the bands, 3 runs: 1 s each on 4 vCPUs (AMD EPYC), summing to 3 s.", "Our DFT code, HSE06 single point with band energies, 2 runs (4 atoms, 64 k-points, light settings): 63 s (bands at 28 k-points) and 64 s (bands at 20 k-points) on 16 vCPUs.", "BoltzTraP2, band interpolation and Boltzmann transport (4 atoms, 3 bands, 290 irreducible k-points): 4 s on 4 vCPUs (AMD EPYC).", "BoltzTraP2, band interpolation and search for valleys (4 atoms, 3 bands, 290 irreducible k-points): 3 s on 4 vCPUs (AMD EPYC).", "Together these used 39 vCPU-minutes."]}}